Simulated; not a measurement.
{"formula": "AgP15", "space_group": "P-1", "property": "surface energy and band edges", "of": {"face": "(1 -1 0)", "termination": "P, with 2 P at 0.20 Å, 2 P at 0.50 Å, P at 0.64 Å and P at 1.82 Å beneath it as cut"}, "method": {"name": "r²SCAN+rVV10 on a slab, with HSE06 for the band edges that are marked so", "program": "dft", "known_error": "In our tests on ten faces, ionisation energies were on average 0.4 eV off in HSE06 and 0.8 in r²SCAN, and up to 1.1 and 1.7 too low (MgO), and seven faces' affinities 0.3 and 0.4 eV off on average, and up to 0.9 and 1.2; the surface energy is untested."}, "notes": ["Layers, chains or molecules can stay where the learned potential left them, with forces under the limit, so the outer atoms' moves are unsure.", "The cut isn't flat, but goes round some atoms.", "The cut breaks 1.9 Ag–P (2.68 Å) bonds per nm², for the two new faces together.", "The slab is bare and stoichiometric. A learned potential (PET-OMat) chose its cut and starting positions, from which r²SCAN+rVV10 relaxed it, with its middle held. A reconstruction may have been missed.", "The remaining notes are on the crystal's structure and ground state.", "The gap in r²SCAN+rVV10 is typically 20 to 30% too narrow, by our tests."], "structure": {"cell": {"a": 6.986, "b": 8.995, "c": 11.19, "alpha": 100.17, "beta": 99.13, "gamma": 106.04}, "sites": [["Ag", "2i", 0.1678, 0.2753, 0.5006], ["P", "2i", 0.0398, 0.8372, 0.3475], ["P", "2i", 0.0568, 0.4526, 0.2275], ["P", "2i", 0.1099, 0.2362, 0.8538], ["P", "2i", 0.1206, 0.6518, 0.6434], ["P", "2i", 0.1682, 0.8271, 0.0722], ["P", "2i", 0.1813, 0.4949, 0.9027], ["P", "2i", 0.1966, 0.0772, 0.1479], ["P", "2i", 0.2447, 0.6856, 0.3464], ["P", "2i", 0.2684, 0.0797, 0.3506], ["P", "2i", 0.2797, 0.8825, 0.7758], ["P", "2i", 0.3668, 0.5487, 0.6286], ["P", "2i", 0.4112, 0.7758, 0.2101], ["P", "2i", 0.4591, 0.5674, 0.8263], ["P", "2i", 0.449, 0.9979, 0.651], ["P", "2i", 0.4857, 0.177, 0.095]], "relaxed_in": "r²SCAN+rVV10", "starting_structure": "a calculated one from the Materials Project", "slab": {"atoms": 96, "thickness_A": 18.6, "surface_cell": {"a": 9.75, "b": 11.19, "gamma": 106.1}}}, "values": {"surface_energy_J_per_m2": 0.24, "ionisation_energy_eV": 5.5, "electron_affinity_eV": 4.33, "ionisation_energy_hse06_eV": 5.73, "electron_affinity_hse06_eV": 4.09, "gap_at_face_eV": 1.16, "tensile_surface_stress_averaged_over_directions_N_per_m": 0.0, "outer_atoms_move_out_from_slab_middle_A": {"P": 0.14}}, "ground_state": {"method": "r²SCAN+rVV10", "program": "dft", "energy_above_hull_meV_per_atom": 6, "magnetic_order": "none"}, "notes_on_the_results": {"notes": ["Another cut of this face gives 0.24 J/m²."]}, "run_times": {"this_property": ["The learned potential PET-OMat, first guess at the structure, which DFT may not use (32 atoms): 14 s on 4 vCPUs (AMD EPYC).", "The learned potential PET-OMat, screening and relaxations of candidate slabs, 4 runs: from 15 s (at most 200 atoms) to 8.6 min (at most 128 atoms, 14 faces) on 16 vCPUs, summing to 14 min.", "r²SCAN+rVV10 relaxation in a fixed cell, 8 runs (cell with vacuum): from 40 s (64 atoms, 6 k-points, 7 steps) to 85 s (96 atoms, 4 k-points, 7 steps) on 16 vCPUs (AMD EPYC), summing to 7.8 min.", "r²SCAN+rVV10 relaxation in a fixed cell (64 atoms, 4 k-points, cell with vacuum, 6 steps): 4 s on one H100 GPU.", "r²SCAN+rVV10 single point, 13 runs (cell with vacuum): from 14 s (64 atoms, 2 k-points) to 38 s (96 atoms, 6 k-points) on 16 vCPUs (AMD EPYC), summing to 5.2 min.", "r²SCAN+rVV10 single point, 3 runs (32 atoms): from 33 s (3×3×3 k-mesh) to 49 s (24 k-points) on 4 vCPUs (Intel Xeon), summing to 1.9 min.", "r²SCAN+rVV10 single point with band energies, 6 runs: from 8 s (32 atoms, 18 k-points, bands at 1 k-point) to 90 s (96 atoms, 6 k-points, bands at 14 k-points, cell with vacuum) on 16 vCPUs (AMD EPYC), summing to 5.8 min.", "HSE06 single point with band energies (32 atoms, 18 k-points, bands at 4 k-points): 30 s on 32 vCPUs (AMD EPYC).", "HSE06 single point (64 atoms, 4 k-points, cell with vacuum): 24 min on 32 vCPUs (AMD EPYC).", "HSE06 single point, 3 runs (64 atoms, cell with vacuum): from 13 min (2 k-points) to 72 min (4 k-points) on 16 vCPUs (AMD EPYC), summing to 2.1 h.", "Together these used 55 vCPU-hours and 4 s of an H100.", "These runs were for 5 cuts of its faces together."]}}